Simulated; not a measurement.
{"formula": "MnFe5", "space_group": "Cm", "property": "Bader charges", "method": {"name": "r²SCAN, with Bader's analysis of the density", "program": "our DFT code", "known_error": "In our tests on over 100 crystals, our DFT code's and VASP's mean charges of an element differed by 0.01 e in the median, and by about 0.3 e at most, in perchlorates, where our DFT code's match a calculation with all the electrons."}, "notes": ["Sites are numbered by element in the order of the structure's list, and are given only where an element's atoms differ by 0.05 e or more.", "A Bader charge is not an oxidation state: in a salt it's usually smaller, and in an alloy it also counts how the atoms share the space.", "Our own script averages the atoms' charges, and gives any maximum of the density on a bond between two like atoms of a non-metal or metalloid to those atoms.", "Electrons between the atoms, as in an electride, count as an atom's unless the density has a maximum there.", "The remaining notes are on the crystal's structure and ground state.", "r²SCAN puts the magnetic metals Cr, Fe and Co too low in energy beside many of their compounds, so one that has been made can seem unstable, most of all where that element is among its competing phases.", "r²SCAN can give a metal moments that are too large, or that the real one lacks, and can choose the wrong order."], "values": {"mean_charges_e": {"Mn": 0.2, "Fe": -0.04}, "charges_of_unlike_sites_e": {"Fe1": -0.01, "Fe2": -0.04, "Fe3": -0.03, "Fe4": -0.04, "Fe5": -0.07}, "mean_basin_volumes_Å3": {"Mn": 12.2, "Fe": 12.7}}, "structure": {"cell": {"a": 9.824, "b": 2.463, "c": 6.408, "beta": 103.04}, "sites": [["Mn", "2a", 0, 0, 0], ["Fe", "2a", 0.071, 0, 0.6425], ["Fe", "2a", 0.3292, 0, 0.6586], ["Fe", "2a", 0.4052, 0, 0.3135], ["Fe", "2a", 0.6633, 0, 0.329], ["Fe", "2a", 0.739, 0, 0.9777]], "relaxed_in": "r²SCAN", "starting_structure": "a calculated one from the Alexandria database"}, "ground_state": {"method": "r²SCAN", "program": "our DFT code", "energy_above_hull_meV_per_atom": 149, "magnetic_order": "ferromagnetic"}, "run_times": {"this_property": ["Our DFT code, r²SCAN single point with Bader charges (6 atoms, 1,152 k-points, spin-polarised): 59 s on 16 vCPUs (AMD EPYC)."]}}